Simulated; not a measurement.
{"title": "Br* + H* → HBr(g), at two neighbouring top atoms (Ge–Br and Ge–H) on otherwise H-covered Si(111)", "sort": "recombinative desorption", "process": "epitaxy on Si from the vapour, or its doping, pretreatment or contamination", "equation": "Br* + H* → HBr(g)", "surface": "H-covered Si(111): unreconstructed. Each dangling bond bears H, except at the reacting site. The site is two neighbouring top atoms (Ge and Ge), of which the first bears Br and the second H. In the equation, * marks a group on the surface.", "series": [{"series": "recombinative desorption, as the reaction changes (crystal: Si; face: (111); cover of the other sites: H; site: two neighbouring top atoms; site's atoms: Ge and Ge)", "what_changes": "the reaction", "here": "Br* + H* → HBr(g), at two neighbouring top atoms (Ge–Br and Ge–H)"}, {"series": "recombinative desorption, as the face changes (reaction: Br* + H* → HBr(g); crystal: Si; cover of the other sites: H; site's atoms: Ge and Ge)", "what_changes": "the face", "here": "(111), at two neighbouring top atoms (Ge–Br and Ge–H)"}, {"series": "recombinative desorption, as the site's atoms change (reaction: Br* + H* → HBr(g); crystal: Si; face: (111); cover of the other sites: H; site: two neighbouring top atoms)", "what_changes": "the site's atoms", "here": "at two neighbouring top atoms (Ge–Br and Ge–H)"}], "method": {"slab": "The slab has 8 atomic layers, and was built at the bulk's r²SCAN+rVV10 lattice constants. Its lowest two layers are held, as is the underside's ending of H. The top's reconstruction and cover were chosen, and weren't tested against others. For this record DFT relaxed all but the 27 held atoms of the slab's 90 (Ge₂Si₇₀H₁₇Br), in a periodic cell of 11.53 by 11.53 Å at 120° (1.15 nm²) that is 27.5 Å high.", "dft": "Plane-wave PAW DFT in our DFT code, with a cutoff of 510 eV (around which the plane waves fade out), a 2×2 mesh of k-points shifted from Γ by 0.5 and 0.5 of a step, Gaussian smearing of 0.02 eV and a dipole correction. Each gas is one molecule in a box, at the same cutoff. Structures were converged on r²SCAN+rVV10's own forces, to 0.03 eV/Å unless a doubt says otherwise, by our optimiser, in which a learned potential only chooses the next point. Each energy is then a single point with a search for lower electronic states, magnetic ones included. The values in HSE06-D3(BJ), rev-vdW-DF2 and RPBE are such single points on r²SCAN+rVV10's structures, and not those methods' own minima or saddles. RPBE has no dispersion term, so can put a state that dispersion binds, as it does a large adsorbed molecule, far too high.", "search": "Paths were searched with the potential PET-MAD (PET-MAD-S 1.6, learned from r²SCAN without spin), with D3(BJ) added. From 1 choice of reacting atoms it relaxed 240 poses with the bonds half made, tried to climb from 1 of them to saddles, and drove the bonds from 30 other starts, and found 30 paths, repeats included. One of the lowest paths was then tried in DFT. Each saddle has a negative curvature in DFT, and was followed down on both sides. A lower path, or another reaction altogether, may exist.", "zero_point_terms": "They are harmonic, from the vibrations of 9 atoms at and around the reacting bonds, with all the others held. Each is for r²SCAN+rVV10's own states, and needn't suit a method whose value is between others."}, "known_errors": ["This sort of step missed our check against measurements. Against 6 measured barriers to the desorption of H₂ from Si, Ge and diamond, and of HCl and HBr from Ge, with zero-point terms added and the lowest of our mechanisms for each, r²SCAN+rVV10 was off by 0.33 eV on average (15% of their mean size), and too high in 4. On the same structures the error was 0.34 eV (15%) in HSE06-D3(BJ), 0.43 eV (19%) in rev-vdW-DF2, 0.49 eV (21%) in RPBE. Of 8 differences over 0.3 eV between those cases, r²SCAN+rVV10 had the right sign in 8, and was off by 0.63 eV (39%) on average. Most of the references rest on desorption peaks with an assumed prefactor, and are uncertain by about 15%. The largest misses, on diamond, are each for one mechanism. ", "In 94 random steps of this kind, a second search with two to four times the tries found a path more than 0.1 eV lower, or one with no barrier, in 6, where barriers averaged 1.0 eV. Six slower ones hadn't ended, and neither search can find a mechanism that wasn't among its routes.", "On our structures, mostly of non-metals, VASP's single points repeated 133 of r²SCAN+rVV10's barriers to 0.008 eV on average (1% of their mean size), and 159 reaction energies to 0.012 eV (1%). A finer k-mesh moved such values by under 0.01 eV on average (under 1%), and by 0.17 eV at most.", "Energies are electronic ones, extrapolated to no smearing, with no zero-point, thermal or entropy terms and no spin–orbit coupling. They hold for this slab and coverage, and the slab's size wasn't varied for this case."], "reacting_bonds": {"site_and_mechanism": "the two groups join and leave", "bonds_to_form": ["Br90–H89"], "bonds_to_break": ["Ge1–H89"], "bonds_free_to_break_or_stay": ["Ge5–Br90"]}, "outcome": "One saddle was found on the path. The path's largest rise is from the surface before the step to the products apart.", "values": [{"quantity": "barrier", "definition": "The energy of the saddle less that of the surface before the step.", "eV": {"r²SCAN+rVV10": 2.4, "HSE06-D3(BJ)": 2.47, "rev-vdW-DF2": 2.2, "RPBE": 2.15}, "agreement": "The slab's 3 methods with dispersion span 0.27 eV, or 11% of r²SCAN+rVV10's value.", "zero_point_term_to_add_eV": {"r²SCAN+rVV10": -0.09}}, {"quantity": "reverse barrier", "definition": "The energy of the saddle less that of the path's end.", "eV": {"r²SCAN+rVV10": 0.02, "HSE06-D3(BJ)": 0.06, "rev-vdW-DF2": -0.07, "RPBE": -0.01}, "agreement": "The slab's 3 methods with dispersion disagree on the sign, and span 0.13 eV.", "zero_point_term_to_add_eV": {"r²SCAN+rVV10": -0.03}}, {"quantity": "largest rise", "definition": "Each method's own largest rise from one state to a later one, between the reactants and the products, among the states that it calculated. In r²SCAN+rVV10 it's from the surface before the step to the products apart.", "eV": {"r²SCAN+rVV10": 2.67, "HSE06-D3(BJ)": 2.74, "rev-vdW-DF2": 2.58, "RPBE": 2.16}, "agreement": "The slab's 3 methods with dispersion span 0.16 eV, or 6% of r²SCAN+rVV10's value.", "zero_point_term_to_add_eV": {"r²SCAN+rVV10": -0.07}}, {"quantity": "reaction energy", "definition": "The energy of the products apart less that of the surface before the step. It's negative where the step releases energy. The surface after is the lowest of 3 relaxed forms.", "eV": {"r²SCAN+rVV10": 2.67, "HSE06-D3(BJ)": 2.74, "rev-vdW-DF2": 2.58, "RPBE": 2.15}, "agreement": "The slab's 3 methods with dispersion agree on the sign, and span 0.16 eV, or 6% of r²SCAN+rVV10's value. RPBE, without dispersion, has the same sign as r²SCAN+rVV10.", "zero_point_term_to_add_eV": {"r²SCAN+rVV10": -0.07}}, {"quantity": "reaction energy before anything leaves", "definition": "The energy of the path's end less that of the surface before the step.", "eV": {"r²SCAN+rVV10": 2.38, "HSE06-D3(BJ)": 2.41, "rev-vdW-DF2": 2.27, "RPBE": 2.16}, "agreement": "The slab's 3 methods with dispersion agree on the sign, and span 0.14 eV, or 6% of r²SCAN+rVV10's value. RPBE, without dispersion, has the same sign as r²SCAN+rVV10.", "zero_point_term_to_add_eV": {"r²SCAN+rVV10": -0.06}}, {"quantity": "desorption energy of what leaves", "definition": "The energy of the products apart less that of the path's end. It includes the surface's relaxation afterwards, and no barrier to it was searched for.", "eV": {"r²SCAN+rVV10": 0.29, "HSE06-D3(BJ)": 0.33, "rev-vdW-DF2": 0.32, "RPBE": -0.01}, "agreement": "The slab's 3 methods with dispersion agree on the sign, and span 0.04 eV, or 14% of r²SCAN+rVV10's value.", "zero_point_term_to_add_eV": {"r²SCAN+rVV10": 0.0}}], "rate_constants": {"about": "log₁₀ of rates in s⁻¹ over one saddle at one site, by harmonic transition-state theory. Each takes its method's energies, and r²SCAN+rVV10's quantum vibrations of the atoms that the zero-point terms cover, with those under 50 cm⁻¹ raised to that. The spread is that of the methods with dispersion. It isn't the whole error, since tunnelling, other paths, anharmonic motion and the other atoms' entropy are left out. None is given where a barrier is too low for the theory, or from a molecule that the method binds by under 3kT. They haven't been checked against measurements, and aren't rates of growth or etching.", "tables": [{"of": "From the surface before the step over the saddle. The products lie above this saddle, so the whole step can be far slower.", "rates": [{"celsius": 400, "log10_per_second": {"r²SCAN+rVV10": -4.1, "HSE06-D3(BJ)": -4.6, "rev-vdW-DF2": -2.6, "RPBE": -2.2}, "spread_in_decades": 2.0}, {"celsius": 600, "log10_per_second": {"r²SCAN+rVV10": 0.0, "HSE06-D3(BJ)": -0.4, "rev-vdW-DF2": 1.1, "RPBE": 1.4}, "spread_in_decades": 1.5}, {"celsius": 800, "log10_per_second": {"r²SCAN+rVV10": 2.5, "HSE06-D3(BJ)": 2.2, "rev-vdW-DF2": 3.5, "RPBE": 3.7}, "spread_in_decades": 1.3}, {"celsius": 1000, "log10_per_second": {"r²SCAN+rVV10": 4.3, "HSE06-D3(BJ)": 4.0, "rev-vdW-DF2": 5.1, "RPBE": 5.3}, "spread_in_decades": 1.1}]}, {"of": "Backwards from the path's end over the saddle. The molecule can desorb instead, so this doesn't rank gases by how readily they react.", "rates": [{"celsius": 400, "log10_per_second": {"r²SCAN+rVV10": null, "HSE06-D3(BJ)": 12.1, "rev-vdW-DF2": null, "RPBE": null}}, {"celsius": 600, "log10_per_second": {"r²SCAN+rVV10": null, "HSE06-D3(BJ)": 12.1, "rev-vdW-DF2": null, "RPBE": null}}, {"celsius": 800, "log10_per_second": {"r²SCAN+rVV10": null, "HSE06-D3(BJ)": 12.2, "rev-vdW-DF2": null, "RPBE": null}}]}]}, "states": {"about": "All of these are r²SCAN+rVV10's, unless a key names another method. An atom's number is its place in the cell, and a bonded neighbour is any atom within about 1.3 times the sum of the covalent radii, which at a saddle can be a mere contact. Energies count from the surface before the step, with any arriving gas far away. An imaginary wavenumber is from DFT's curvature along a direction that the optimiser's model gave, so its size is a lower limit. Stiff vibrations are the harmonic ones above 1300 cm⁻¹, of the atoms around the reacting bonds alone. Bader's charges are left out where their basins were doubtful, and on a slab with covalent bonds between like atoms, where their signs can mislead. Löwdin's are on another scale, and are too positive by the electrons that their orbitals miss, as their mean shows. Atoms' moments are Hirshfeld's. A slab's gap and edges are those of the whole thin slab at its k-points, surface states and underside included, so they aren't the material's own. Those points omit Γ, so they can overstate even the slab's gap, and serve only to compare states. Where a molecule has no bound empty level, its LUMO is a state of its box. The dipole is the whole cell's, and is positive where its positive end is on top.", "in_order": [{"state": "the surface before the step", "is": "a minimum", "energy_eV": 0.0, "lengths_Å": {"Br90–H89": 3.92, "Ge1–H89": 1.54, "Ge5–Br90": 2.35}, "stiff_vibrations_per_cm": [2069], "bonded_neighbours_Å": {"Ge1": "H89 1.54, Si14 2.37, Si10 2.37, Si13 2.38", "Ge5": "Br90 2.35, Si14 2.37, Si18 2.37, Si17 2.38", "H89": "Ge1 1.54", "Br90": "Ge5 2.35"}, "loewdin_charges_e": {"Ge1": 0.03, "Ge5": 0.18, "H89": 0.0, "Br90": -0.23, "mean of all atoms": 0.04}, "gap_eV": {"r²SCAN+rVV10": 1.25, "HSE06-D3(BJ)": 1.67}, "band_edges_from_the_vacuum_eV": {"r²SCAN+rVV10": {"highest_filled": -5.3, "lowest_empty": -4.05}, "HSE06-D3(BJ)": {"highest_filled": -5.54, "lowest_empty": -3.87}}, "dipole_e_Å": -0.21}, {"state": "the path's start", "is": "a minimum", "energy_eV": 0.0, "lengths_Å": {"Br90–H89": 3.92, "Ge1–H89": 1.54, "Ge5–Br90": 2.35}}, {"state": "the saddle", "is": "a saddle", "energy_eV": 2.4, "lengths_Å": {"Br90–H89": 1.53, "Ge1–H89": 2.06, "Ge5–Br90": 3.57}, "angles_deg": {"Ge1–H89–Br90": 163, "Ge5–Br90–H89": 75}, "imaginary_wavenumber_per_cm": 108, "bonded_neighbours_Å": {"Ge1": "Si14 2.36, Si10 2.37, Si13 2.38", "Ge5": "Si14 2.34, Si18 2.36, Si17 2.37", "H89": "Br90 1.53", "Br90": "H89 1.53"}, "loewdin_charges_e": {"Ge1": -0.09, "Ge5": 0.01, "H89": 0.12, "Br90": -0.18, "mean of all atoms": 0.04}, "moments_muB": {"cell": 0.0, "Ge5": -0.42, "Ge1": 0.3}, "gap_eV": {"r²SCAN+rVV10": 0.3, "HSE06-D3(BJ)": 0.53}, "dipole_e_Å": -0.27}, {"state": "the path's end", "is": "a minimum", "energy_eV": 2.38, "lengths_Å": {"Br90–H89": 1.49, "Ge1–H89": 2.16, "Ge5–Br90": 3.81}, "stiff_vibrations_per_cm": [1777], "bonded_neighbours_Å": {"Ge1": "Si14 2.36, Si10 2.36, Si13 2.37", "Ge5": "Si14 2.36, Si18 2.36, Si17 2.37", "H89": "Br90 1.49", "Br90": "H89 1.49"}, "loewdin_charges_e": {"Ge1": -0.06, "Ge5": -0.03, "H89": 0.13, "Br90": -0.17, "mean of all atoms": 0.04}, "moments_muB": {"cell": 0.0, "Ge5": -0.51, "Ge1": 0.4}, "gap_eV": {"r²SCAN+rVV10": 0.61, "HSE06-D3(BJ)": 0.94}, "dipole_e_Å": -0.25}, {"state": "the surface after the step", "is": "a minimum", "bonded_neighbours_Å": {"Ge1": "Si14 2.36, Si10 2.36, Si13 2.37", "Ge5": "Si14 2.36, Si18 2.36, Si17 2.37"}, "loewdin_charges_e": {"Ge1": -0.05, "Ge5": -0.05, "mean of all atoms": 0.04}, "moments_muB": {"cell": 0.0, "Ge1": 0.55, "Ge5": -0.55}, "gap_eV": {"r²SCAN+rVV10": 0.89, "HSE06-D3(BJ)": 1.3}, "band_edges_from_the_vacuum_eV": {"r²SCAN+rVV10": {"highest_filled": -5.02, "lowest_empty": -4.13}, "HSE06-D3(BJ)": {"highest_filled": -5.22, "lowest_empty": -3.92}}, "dipole_e_Å": -0.03}, {"state": "the leaving gas", "is": "a molecule of HBr", "lengths_Å": {"Br90–H89": 1.42}, "stiff_vibrations_per_cm": [2637], "bonded_neighbours_Å": {"H89": "Br90 1.42", "Br90": "H89 1.42"}, "loewdin_charges_e": {"H89": 0.22, "Br90": -0.14, "mean of all atoms": 0.04}, "homo_lumo_gap_eV": {"r²SCAN+rVV10": 6.8, "HSE06-D3(BJ)": 7.32}}]}, "structures": {"about": "Positions in Å of the reacting groups and the atoms that hold them, with the vacuum along +z. The slab is periodic in its plane, so two bonded atoms may be printed a cell apart. The minima and saddles are r²SCAN+rVV10's.", "the path's start": "Ge1 -0.01 2.21 17.70; Ge5 1.93 5.55 17.59; Si10 0.00 -0.02 16.90; Si13 -1.94 3.34 16.91; Si14 1.94 3.29 16.89; Si17 -0.05 6.69 16.90; Si18 3.89 6.69 16.89; H89 0.01 2.21 19.24; Br90 1.93 5.55 19.94", "the saddle": "Ge1 0.01 2.20 17.69; Ge5 1.94 5.53 17.55; Si10 0.01 -0.03 16.91; Si13 -1.93 3.33 16.91; Si14 1.95 3.28 16.89; Si17 -0.03 6.67 16.91; Si18 3.90 6.67 16.90; H89 0.40 3.08 19.52; Br90 0.77 4.09 20.60", "the path's end": "Ge1 0.00 2.20 17.59; Ge5 1.94 5.55 17.64; Si10 0.01 -0.05 16.90; Si13 -1.95 3.35 16.90; Si14 1.97 3.31 16.90; Si17 -0.02 6.67 16.91; Si18 3.88 6.67 16.90; H89 0.31 2.95 19.60; Br90 0.62 3.82 20.77"}, "run_times": ["relaxations with the learned potential PET-MAD and D3(BJ) (90 atoms): 23 s on 8 vCPUs (AMD EPYC).", "search for the step's paths with the learned potential PET-MAD and D3(BJ), 2 runs (90 atoms): 377 to 1,096 s each on 16 vCPUs (AMD EPYC).", "r²SCAN+rVV10 relaxation in our DFT code, with the learned potential PET-MAD choosing the steps, 5 runs (88 to 90 atoms): 34 to 585 s each on 16 vCPUs (AMD EPYC, AMD EPYC 9755).", "r²SCAN+rVV10 single point in our DFT code, with a search for lower electronic states, 9 runs (88 to 90 atoms): 87 to 285 s each on 16 vCPUs (AMD EPYC, AMD EPYC 9755).", "r²SCAN+rVV10 search for saddles and their ends in our DFT code, with the learned potential PET-MAD choosing the steps, 2 runs (90 atoms): 3,232 to 4,087 s each on 16 vCPUs (AMD EPYC, Intel Xeon).", "search for the lowest product with the learned potential PET-MAD and D3(BJ) (90 atoms): 76 s on 16 vCPUs (AMD EPYC).", "r²SCAN+rVV10 relaxation of a molecule in our DFT code, with the learned potential PET-MAD choosing the steps, 2 runs (2 atoms): 17 to 26 s each on 8 vCPUs (Intel Xeon).", "r²SCAN+rVV10 single point of a molecule in our DFT code, with a search for lower electronic states, 2 runs (2 atoms): 17 to 22 s each on 8 vCPUs (AMD EPYC).", "rev-vdW-DF2 single point of a molecule in our DFT code, with a search for lower electronic states, 2 runs (2 atoms): 13 to 52 s each on 8 vCPUs (AMD EPYC, Intel Xeon).", "RPBE single point of a molecule in our DFT code, with a search for lower electronic states, 2 runs (2 atoms): 10 to 14 s each on 8 vCPUs (AMD EPYC, Intel Xeon).", "HSE06-D3(BJ) single point of a molecule in our DFT code, with a search for lower electronic states, 2 runs (2 atoms): 19 to 35 s each on 8 vCPUs (AMD EPYC, Intel Xeon).", "rev-vdW-DF2 single point in our DFT code, with a search for lower electronic states, 2 runs (88 to 90 atoms): 62 to 93 s each on 16 vCPUs (AMD EPYC, Intel Xeon).", "RPBE single point in our DFT code, with a search for lower electronic states, 2 runs (88 to 90 atoms): 27 to 167 s each on 16 vCPUs (AMD EPYC, Intel Xeon).", "HSE06-D3(BJ) single point in our DFT code, with a search for lower electronic states, 2 runs (88 to 90 atoms): 15 to 23 s each on one H200.", "r²SCAN+rVV10 force constants by finite differences in our DFT code, 5 runs (88 to 90 atoms): 754 to 4,388 s each on 16 vCPUs (AMD EPYC, AMD EPYC 9755, Intel Xeon).", "r²SCAN+rVV10 force constants by finite differences in our DFT code, 2 runs (2 atoms): 55 to 93 s each on 8 vCPUs (AMD EPYC, Intel Xeon).", "rev-vdW-DF2 single points on 3 structures in our DFT code, with a search for lower electronic states (90 atoms): 408 s on 16 vCPUs (AMD EPYC).", "RPBE single points on 3 structures in our DFT code, with a search for lower electronic states (90 atoms): 387 s on 16 vCPUs (AMD EPYC).", "HSE06-D3(BJ) single points on 3 structures in our DFT code, with a search for lower electronic states (90 atoms): 1,312 s on 16 vCPUs (AMD EPYC)."]}